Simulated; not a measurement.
{"formula": "InTeSe3", "space_group": "P2_1/m", "property": "band gap", "method": {"name": "HSE06, without phonons or spin–orbit coupling, but for the values that name the coupling", "program": "dft", "known_error": "In our tests HSE06 closed several narrow gaps, of up to 0.3 eV, and an optical one of 0.75 eV. A zero can also be false where the real crystal has a lower symmetry."}, "notes": ["The calculation keeps the crystal's symmetry, so it could miss a gap that needs orbitals or charges to order, or atoms to pair."], "caution": "The crystal's structure or ground state is in some doubt; see the notes after the results.", "structure": {"cell": {"a": 6.949, "b": 3.885, "c": 10.322, "beta": 92}, "sites": [["In", "2e", 0.2238, 0.25, 0.0188], ["Te", "2e", 0.3395, 0.25, 0.6468], ["Se", "2e", -0.0731, 0.25, 0.8403], ["Se", "2e", 0.5812, 0.25, 0.142], ["Se", "2e", 0.7505, 0.25, 0.5205]], "relaxed_in": "r²SCAN+rVV10", "starting_structure": "a calculated one from the Alexandria database"}, "values": {"band_gap_eV": 0.0, "band_gap_with_spin_orbit_eV": 0.0}, "ground_state": {"method": "r²SCAN+rVV10", "program": "dft", "energy_above_hull_meV_per_atom": 63, "band_gap_eV": 0.0, "band_gap_with_spin_orbit_eV": 0.0, "magnetic_order": "none"}, "notes_on_the_results": {"notes": ["The valence and conduction bands overlap, by at least 0.52 eV.", "When HSE06 is made self-consistent with spin–orbit coupling, any gap is still under 0.05 eV.", "The remaining notes are on the crystal's structure and ground state.", "The crystal's relaxation moved far from the starting structure."]}, "run_times": {"this_property": ["HSE06 single point with band energies (10 atoms, 72 k-points, bands at 9 k-points): 5.5 min on 16 vCPUs (AMD EPYC).", "HSE06+SOC single point with band energies (10 atoms, 72 k-points, bands at 1 k-point): 26 min on 32 vCPUs (AMD EPYC).", "Together these used 15 vCPU-hours."]}}